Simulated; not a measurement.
{"material": "W(110) on In₂O₃(110) (bixbyite structure)", "family": "metal films on oxides and halides", "design": {"metal": "W(110)", "substrate": "In2O3(110)"}, "interface": "W(110) on In₂O₃(110) (bixbyite structure)", "metal_structure": "bcc", "model": "A clean film on a clean face, at 0 K. It is strained to a common cell with at least six of its atoms to a layer, and never to a smaller one or a multiple of that, even where the two lattices match, so it usually meets the face at many different sites. The work of adhesion is the work to part them, or twice the metal's surface energy if that is less. The contact angle follows from it by the Young–Dupré equation.", "method": "r²SCAN+rVV10 with PAW at 450 eV, in the DFT code. The learned potential PET-MAD searched for the face's reconstruction and the film's placing, and DFT relaxed the lowest that it found, with the ceramic's lower half held and the film's outer layers rigid. There is no dipole correction. Each material's crystal and surface energy, and an insulator's band edges, were calculated once beforehand, and aren't among this design's timed runs.", "check_against_measurements": {"summary": "The work of adhesion was compared with published wetting, mostly read at second hand (Harding 1970, Ogino 1973, Li 1992, Gladkikh 2015, and others). Nearly all is of liquid drops, whose works were divided by 0.78, the median ratio of the liquids' measured tensions to the calculated surface energies. On 46 pairs, changes were 0.73 J/m² off, against 0.84 for predicting none, but changes of substrate alone were no better than predicting none, and Fe, Co and Ni on silica came out about 1 J/m² too low. So the least change is supported only for a change of metal. A single contact angle, fitted to all pairs, does better, at 0.60. Pairs that reacted in the laboratory were left out, though some are allowed here, such as Ti on MgO. The angle was not scored, and the height and the barrier are unchecked. Three pairs that were found later, on Y₂O₃ and BaTiO₃, were missed by 0.4 to 0.6 J/m², and leave those figures nearly as they are. Only 16 of the listed crystals were compared, so the rest are unchecked, as are films of Sb, Bi and compounds.", "properties": {"work of adhesion": {"bar": "missed, with an error in a change of 0.73 J/m² where at most 0.45 was allowed, and 73% of signs right where 80% were needed", "least_change_taken_as_resolved": "0.8 J/m²"}}, "failed": {"a work of adhesion's change between two substrates": "an error in a change of 0.68 J/m², against a bar of 0.45 and 0.60 for predicting no change"}}, "warnings": ["A barrier below about 1 eV may be no barrier at all, since r²SCAN's Fermi level stops near its own conduction edge, which lies up to 0.8 eV below HSE06's."], "caution": "Some of these results are doubtful; see the notes after them.", "work_of_adhesion_J_per_m2": 2.49, "work_to_part_J_per_m2": 2.49, "work_to_part_before_sides_relax_J_per_m2": 5.21, "work_to_part_by_PET_MAD_J_per_m2": 1.98, "contact_angle_degrees": 111, "metal_surface_energy_J_per_m2": 3.91, "ceramic_surface_energy_mean_of_both_faces_J_per_m2": 1.53, "first_layer_above_highest_ceramic_atom_angstrom": 1.31, "first_layer_to_nearest_ceramic_atom": {"W–O": {"least_angstrom": 1.81, "mean_angstrom": 2.63}, "W–In": {"least_angstrom": 2.64, "mean_angstrom": 3.03}}, "in_the_top_angstrom_of_a_cell_of_the_bare_face": "6 O and 4 In", "area_angstrom2": 145.1, "film_principal_strains": [-0.034, -0.034], "angle_as_laid_between_film_shortest_in_plane_bond_and_face_shortest_repeat_degrees": 25.2, "k_mesh": [3, 2, 1], "electron_barrier_with_HSE06_edges_eV": -0.39, "ceramic_HSE06_gap_on_its_mesh_eV": 2.65, "barrier_range_over_the_middle_atoms_eV": 0.69, "barrier_definition": "The bulk's HSE06 conduction edge, lined up on the electrostatic potential at the slab's middle atoms, less the slab's r²SCAN+rVV10 Fermi level. The range is the span of those atoms' line-ups. That span is between single sites of a thin, relaxed slab, and isn't the mean's error. In 173 test designs the innermost atoms alone moved the mean by at most about 0.25 eV.", "bulk_HSE06_and_r2SCAN_edges_seconds_on_16_CPUs": 905, "structure_relaxed_by_PET_MAD": {"cell_angstrom": [[5.848, 8.27, 0.0], [-11.695, 8.27, 0.0], [0.0, 0.0, 33.16]], "elements": ["O", "O", "O", "O", "In", "In", "O", "O", "In", "In", "In", "In", "O", "O", "In", "In", "O", "O", "O", "O", "In", "In", "O", "O", "O", "O", "O", "O", "In", "In", "In", "In", "O", "O", "O", "O", "O", "O", "In", "In", "O", "O", "O", "O", "In", "In", "O", "O", "In", "In", "In", "In", "O", "O", "In", "In", "O", "O", "O", "O", "In", "In", "O", "O", "O", "O", "O", "O", "In", "In", "In", "In", "O", "O", "O", "O", "O", "O", "In", "In", "O", "O", "O", "O", "In", "In", "O", "O", "In", "In", "In", "In", "O", "O", "In", "In", "O", "O", "O", "O", "In", "In", "O", "O", "O", "O", "O", "O", "In", "In", "In", "In", "O", "O", "O", "O", "O", "O", "In", "In", "O", "O", "O", "O", "In", "In", "O", "O", "In", "In", "In", "In", "O", "O", "In", "In", "O", "O", "O", "O", "In", "In", "O", "O", "O", "O", "O", "O", "In", "In", "In", "In", "O", "O", "O", "O", "O", "O", "In", "In", "W", "W", "W", "W", "W", "W", "W", "W", "W", "W", "W", "W", "W", "W", "W", "W", "W", "W", "W", "W", "W", "W", "W", "W", "W", "W", "W", "W", "W", "W", "W", "W", "W", "W", "W", "W", "W", "W", "W", "W", "W", "W", "W", "W", "W", "W", "W", "W", "W", "W", "W", "W", "W", "W", "W", "W", "W", "W", "W", "W", "W", "W", "W", "W", "W", "W", "W", "W", "W", "W", "W", "W", "W", "W", "W", "W", "W", "W", "W", "W", "W", "W", "W", "W", "W", "W", "W", "W"], "positions_angstrom": [[-5.221, 8.37, 5.5], [3.55, 8.37, 5.5], [-7.953, 10.324, 5.558], [0.818, 10.324, 5.558], [-10.026, 10.097, 5.794], [-1.255, 10.097, 5.794], [-5.594, 14.026, 5.714], [-2.67, 5.756, 5.714], [-7.319, 8.248, 5.914], [1.453, 8.248, 5.914], [-1.456, 4.133, 5.922], [-4.379, 12.403, 5.922], [-0.337, 2.392, 5.707], [-3.261, 10.662, 5.707], [4.131, 6.4, 6.093], [-4.64, 6.4, 6.093], [2.006, 6.178, 6.046], [-6.766, 6.178, 6.046], [-0.716, 8.102, 6.023], [-9.488, 8.102, 6.023], [-4.563, 9.436, 7.237], [-1.639, 1.166, 7.237], [-0.419, 5.175, 7.426], [-3.342, 13.445, 7.426], [1.941, 2.932, 7.524], [-0.983, 11.202, 7.524], [-5.404, 11.446, 7.482], [-2.48, 3.176, 7.482], [-7.52, 11.087, 7.577], [1.252, 11.087, 7.577], [-1.666, 6.943, 7.495], [-4.59, 15.213, 7.495], [-7.813, 13.185, 7.729], [-4.889, 4.915, 7.729], [-6.687, 9.05, 7.808], [2.084, 9.05, 7.808], [5.048, 7.526, 7.733], [-3.724, 7.526, 7.733], [1.675, 5.075, 7.827], [-7.096, 5.075, 7.827], [-9.633, 8.266, 9.02], [-0.861, 8.266, 9.02], [-3.616, 10.112, 9.082], [-0.692, 1.842, 9.082], [-1.258, 3.982, 9.168], [-4.182, 12.252, 9.168], [2.256, 6.555, 9.336], [-6.516, 6.555, 9.336], [1.457, 2.078, 9.428], [-1.467, 10.348, 9.428], [-7.294, 14.472, 9.388], [-4.37, 6.202, 9.388], [-5.154, 14.119, 9.417], [-2.23, 5.849, 9.417], [-7.517, 8.417, 9.639], [1.255, 8.417, 9.639], [-8.092, 10.565, 9.661], [0.68, 10.565, 9.661], [0.834, 4.162, 9.713], [-2.09, 12.432, 9.713], [-1.653, 7.364, 10.9], [-4.577, 15.634, 10.9], [-7.909, 13.163, 11.02], [-4.986, 4.893, 11.02], [-4.985, 11.644, 11.035], [-2.061, 3.374, 11.035], [4.91, 7.481, 11.066], [-3.862, 7.481, 11.066], [-4.188, 9.584, 11.177], [-1.264, 1.314, 11.177], [1.66, 5.449, 11.177], [-7.112, 5.449, 11.177], [-6.275, 9.175, 11.279], [2.497, 9.175, 11.279], [-10.742, 9.514, 11.336], [-1.97, 9.514, 11.336], [0.427, 7.261, 11.34], [-8.344, 7.261, 11.34], [-7.112, 11.231, 11.419], [-4.188, 2.961, 11.419], [0.708, 4.231, 12.696], [-2.189, 12.504, 12.678], [-1.936, 6.195, 12.707], [-4.894, 14.534, 12.694], [-7.112, 14.345, 12.694], [-4.178, 6.051, 12.684], [-8.329, 10.178, 12.959], [0.418, 10.196, 12.982], [-1.457, 4.103, 12.987], [-4.368, 12.424, 12.903], [-7.29, 8.258, 12.954], [1.478, 8.279, 12.943], [2.499, 6.36, 13.055], [-6.262, 6.346, 13.08], [1.279, 2.194, 13.224], [-1.667, 10.464, 13.232], [-3.854, 10.303, 13.25], [-0.948, 2.015, 13.285], [-6.524, 12.309, 13.332], [-3.623, 4.027, 13.377], [1.295, 5.286, 14.529], [-1.663, 13.575, 14.557], [-6.259, 9.249, 14.63], [2.47, 9.355, 14.669], [4.877, 7.075, 14.565], [-3.809, 7.006, 14.56], [0.454, 7.324, 14.62], [-8.297, 7.359, 14.699], [-1.61, 6.91, 14.718], [-4.559, 15.297, 14.687], [-7.455, 11.085, 14.774], [1.184, 11.14, 14.824], [-10.727, 9.125, 14.958], [-1.975, 9.022, 14.98], [-0.833, 4.794, 15.007], [-3.806, 13.192, 14.792], [2.119, 3.398, 15.012], [-0.955, 11.635, 15.074], [-4.187, 9.13, 14.962], [-1.254, 0.899, 15.058], [-6.592, 12.32, 16.382], [-3.816, 4.058, 16.471], [2.336, 5.957, 16.336], [-6.345, 5.953, 16.338], [1.613, 8.177, 16.235], [-7.076, 8.078, 16.328], [-0.606, 2.283, 16.775], [-3.755, 10.622, 16.554], [4.42, 6.165, 16.475], [-4.291, 6.155, 16.436], [-10.156, 10.419, 16.647], [-1.611, 10.266, 16.692], [-8.064, 9.963, 16.592], [0.518, 10.019, 16.704], [-4.434, 12.641, 16.662], [-1.638, 4.148, 16.885], [-2.219, 6.281, 16.789], [-5.255, 14.876, 16.702], [3.702, 8.249, 16.913], [-4.929, 8.164, 16.836], [-7.312, 11.271, 18.167], [-4.686, 3.013, 18.282], [-10.036, 9.235, 18.471], [-2.32, 8.874, 18.524], [0.534, 7.452, 17.811], [-7.318, 8.013, 18.532], [2.191, 3.635, 18.489], [-1.93, 11.424, 18.573], [1.738, 5.809, 18.366], [-6.995, 5.326, 18.313], [-4.43, 9.52, 18.324], [-1.379, 1.126, 18.494], [-0.346, 4.834, 18.574], [-2.886, 14.011, 17.302], [4.536, 5.54, 18.644], [-4.217, 6.081, 19.487], [-4.674, 12.465, 18.766], [-2.534, 3.086, 18.683], [-1.331, 6.996, 18.48], [-10.046, 6.893, 18.441], [-8.666, 19.907, 20.669], [-8.524, 22.558, 20.874], [-6.285, 18.848, 20.988], [-6.129, 21.457, 20.517], [-5.8, 24.127, 20.955], [-5.515, 26.753, 20.91], [-4.024, 17.652, 20.318], [-3.699, 20.274, 20.494], [-3.468, 22.942, 21.01], [-3.176, 25.562, 20.955], [-1.537, 16.536, 20.333], [-1.331, 19.2, 20.911], [-1.125, 21.919, 20.448], [-6.617, 16.23, 20.951], [-11.111, 21.138, 20.676], [0.821, 15.549, 20.923], [1.069, 18.108, 20.967], [1.326, 20.752, 20.572], [-4.239, 15.096, 21.077], [-8.168, 25.299, 20.595], [3.8, 19.628, 20.435], [-1.861, 13.958, 21.026], [-10.088, 19.254, 23.112], [-9.811, 21.852, 23.121], [-7.698, 18.119, 23.155], [-7.426, 20.739, 23.106], [-7.158, 23.367, 23.107], [-6.911, 26.021, 23.1], [-5.283, 16.98, 23.164], [-5.016, 19.612, 23.1], [-4.77, 22.211, 23.143], [-4.5, 24.872, 23.177], [-2.893, 15.877, 23.169], [-2.655, 18.464, 23.075], [-2.376, 21.086, 23.109], [-2.086, 23.717, 23.176], [-0.777, 12.084, 23.114], [-0.502, 14.737, 23.128], [-0.267, 17.358, 23.166], [0.011, 19.997, 23.125], [0.269, 22.572, 23.173], [2.153, 16.231, 23.127], [2.431, 18.867, 23.102], [2.682, 21.458, 23.167], [-8.753, 19.983, 25.425], [-8.487, 22.614, 25.425], [-6.361, 18.855, 25.425], [-6.095, 21.487, 25.425], [-5.829, 24.118, 25.425], [-5.563, 26.75, 25.425], [-3.968, 17.728, 25.425], [-3.703, 20.359, 25.425], [-3.437, 22.99, 25.425], [-3.171, 25.622, 25.425], [-1.576, 16.6, 25.425], [-1.31, 19.231, 25.425], [-1.044, 21.863, 25.425], [-6.626, 16.224, 25.425], [-11.145, 21.111, 25.425], [0.816, 15.472, 25.425], [1.082, 18.104, 25.425], [1.348, 20.735, 25.425], [-4.234, 15.096, 25.425], [-8.221, 25.246, 25.425], [3.74, 19.607, 25.425], [-1.842, 13.969, 25.425], [-10.082, 19.231, 27.66], [-9.816, 21.863, 27.66], [-7.69, 18.104, 27.66], [-7.424, 20.735, 27.66], [-7.158, 23.366, 27.66], [-6.892, 25.998, 27.66], [-5.298, 16.976, 27.66], [-5.032, 19.607, 27.66], [-4.766, 22.239, 27.66], [-4.5, 24.87, 27.66], [-2.905, 15.848, 27.66], [-2.639, 18.48, 27.66], [-2.374, 21.111, 27.66], [-2.108, 23.742, 27.66], [-0.779, 12.089, 27.66], [-0.513, 14.72, 27.66], [-0.247, 17.352, 27.66], [0.019, 19.983, 27.66], [0.284, 22.614, 27.66], [2.145, 16.224, 27.66], [2.411, 18.855, 27.66], [2.677, 21.487, 27.66]]}, "structure_relaxed_by_DFT": {"cell_angstrom": [[5.848, 8.27, 0.0], [-11.695, 8.27, 0.0], [0.0, 0.0, 33.16]], "elements": ["O", "O", "O", "O", "In", "In", "O", "O", "In", "In", "In", "In", "O", "O", "In", "In", "O", "O", "O", "O", "In", "In", "O", "O", "O", "O", "O", "O", "In", "In", "In", "In", "O", "O", "O", "O", "O", "O", "In", "In", "O", "O", "O", "O", "In", "In", "O", "O", "In", "In", "In", "In", "O", "O", "In", "In", "O", "O", "O", "O", "In", "In", "O", "O", "O", "O", "O", "O", "In", "In", "In", "In", "O", "O", "O", "O", "O", "O", "In", "In", "O", "O", "O", "O", "In", "In", "O", "O", "In", "In", "In", "In", "O", "O", "In", "In", "O", "O", "O", "O", "In", "In", "O", "O", "O", "O", "O", "O", "In", "In", "In", "In", "O", "O", "O", "O", "O", "O", "In", "In", "O", "O", "O", "O", "In", "In", "O", "O", "In", "In", "In", "In", "O", "O", "In", "In", "O", "O", "O", "O", "In", "In", "O", "O", "O", "O", "O", "O", "In", "In", "In", "In", "O", "O", "O", "O", "O", "O", "In", "In", "W", "W", "W", "W", "W", "W", "W", "W", "W", "W", "W", "W", "W", "W", "W", "W", "W", "W", "W", "W", "W", "W", "W", "W", "W", "W", "W", "W", "W", "W", "W", "W", "W", "W", "W", "W", "W", "W", "W", "W", "W", "W", "W", "W", "W", "W", "W", "W", "W", "W", "W", "W", "W", "W", "W", "W", "W", "W", "W", "W", "W", "W", "W", "W", "W", "W", "W", "W", "W", "W", "W", "W", "W", "W", "W", "W", "W", "W", "W", "W", "W", "W", "W", "W", "W", "W", "W", "W"], "positions_angstrom": [[-5.221, 8.37, 5.5], [3.55, 8.37, 5.5], [-7.953, 10.324, 5.558], [0.818, 10.324, 5.558], [-10.026, 10.097, 5.794], [-1.255, 10.097, 5.794], [-5.594, 14.026, 5.714], [-2.67, 5.756, 5.714], [-7.319, 8.248, 5.914], [1.453, 8.248, 5.914], [-1.456, 4.133, 5.922], [-4.379, 12.403, 5.922], [-0.337, 2.392, 5.707], [-3.261, 10.662, 5.707], [4.131, 6.4, 6.093], [-4.64, 6.4, 6.093], [2.006, 6.178, 6.046], [-6.766, 6.178, 6.046], [-0.716, 8.102, 6.023], [-9.488, 8.102, 6.023], [-4.563, 9.436, 7.237], [-1.639, 1.166, 7.237], [-0.419, 5.175, 7.426], [-3.342, 13.445, 7.426], [1.941, 2.932, 7.524], [-0.983, 11.202, 7.524], [-5.404, 11.446, 7.482], [-2.48, 3.176, 7.482], [-7.52, 11.087, 7.577], [1.252, 11.087, 7.577], [-1.666, 6.943, 7.495], [-4.59, 15.213, 7.495], [-7.813, 13.185, 7.729], [-4.889, 4.915, 7.729], [-6.687, 9.05, 7.808], [2.084, 9.05, 7.808], [5.048, 7.526, 7.733], [-3.724, 7.526, 7.733], [1.675, 5.075, 7.827], [-7.096, 5.075, 7.827], [-9.633, 8.266, 9.02], [-0.861, 8.266, 9.02], [-3.616, 10.112, 9.082], [-0.692, 1.842, 9.082], [-1.258, 3.982, 9.168], [-4.182, 12.252, 9.168], [2.256, 6.555, 9.336], [-6.516, 6.555, 9.336], [1.457, 2.078, 9.428], [-1.467, 10.348, 9.428], [-7.294, 14.472, 9.388], [-4.37, 6.202, 9.388], [-5.154, 14.119, 9.417], [-2.23, 5.849, 9.417], [-7.517, 8.417, 9.639], [1.255, 8.417, 9.639], [-8.092, 10.565, 9.661], [0.68, 10.565, 9.661], [0.834, 4.162, 9.713], [-2.09, 12.432, 9.713], [-1.653, 7.364, 10.9], [-4.577, 15.634, 10.9], [-7.909, 13.163, 11.02], [-4.986, 4.893, 11.02], [-4.985, 11.644, 11.035], [-2.061, 3.374, 11.035], [4.91, 7.481, 11.066], [-3.862, 7.481, 11.066], [-4.188, 9.584, 11.177], [-1.264, 1.314, 11.177], [1.66, 5.449, 11.177], [-7.112, 5.449, 11.177], [-6.275, 9.175, 11.279], [2.497, 9.175, 11.279], [-10.742, 9.514, 11.336], [-1.97, 9.514, 11.336], [0.427, 7.261, 11.34], [-8.344, 7.261, 11.34], [-7.112, 11.231, 11.419], [-4.188, 2.961, 11.419], [0.703, 4.235, 12.669], [-2.186, 12.497, 12.662], [-1.937, 6.193, 12.689], [-4.893, 14.53, 12.672], [-7.11, 14.342, 12.696], [-4.179, 6.046, 12.691], [-8.328, 10.178, 12.931], [0.416, 10.2, 12.961], [-1.456, 4.104, 12.99], [-4.367, 12.419, 12.907], [-7.289, 8.257, 12.954], [1.476, 8.285, 12.959], [2.5, 6.368, 13.03], [-6.263, 6.339, 13.056], [1.286, 2.202, 13.227], [-1.669, 10.462, 13.24], [-3.86, 10.3, 13.226], [-0.949, 2.014, 13.264], [-6.525, 12.305, 13.316], [-3.624, 4.016, 13.356], [1.296, 5.3, 14.509], [-1.668, 13.569, 14.554], [-6.252, 9.243, 14.587], [2.468, 9.341, 14.662], [4.883, 7.083, 14.539], [-3.806, 7.003, 14.546], [0.448, 7.333, 14.629], [-8.301, 7.356, 14.671], [-1.612, 6.91, 14.712], [-4.557, 15.306, 14.672], [-7.447, 11.076, 14.765], [1.183, 11.126, 14.812], [-10.721, 9.134, 14.944], [-1.975, 9.02, 14.927], [-0.823, 4.797, 14.984], [-3.809, 13.196, 14.77], [2.131, 3.412, 14.948], [-0.962, 11.621, 15.065], [-4.188, 9.131, 14.947], [-1.249, 0.906, 15.041], [-6.604, 12.327, 16.356], [-3.808, 4.069, 16.403], [2.334, 5.988, 16.282], [-6.329, 5.947, 16.276], [1.624, 8.162, 16.272], [-7.074, 8.07, 16.304], [-0.62, 2.292, 16.719], [-3.778, 10.635, 16.501], [4.421, 6.17, 16.456], [-4.279, 6.172, 16.443], [-10.149, 10.487, 16.631], [-1.612, 10.234, 16.682], [-8.052, 9.944, 16.541], [0.541, 10.012, 16.684], [-4.446, 12.643, 16.648], [-1.644, 4.161, 16.871], [-2.203, 6.28, 16.773], [-5.241, 14.865, 16.669], [3.735, 8.252, 16.88], [-4.949, 8.164, 16.803], [-7.385, 11.29, 18.139], [-4.702, 3.066, 18.21], [-10.061, 9.256, 18.43], [-2.287, 8.893, 18.251], [0.622, 7.427, 17.912], [-7.388, 8.008, 18.5], [2.205, 3.602, 18.225], [-1.949, 11.425, 18.571], [1.706, 5.65, 18.307], [-6.989, 5.245, 18.233], [-4.336, 9.484, 18.286], [-1.362, 1.142, 18.433], [-0.373, 4.839, 18.53], [-2.861, 14.006, 17.238], [4.531, 5.597, 18.596], [-4.19, 6.071, 19.414], [-4.664, 12.428, 18.741], [-2.563, 3.071, 18.613], [-1.332, 7.071, 18.462], [-9.976, 6.96, 18.368], [-8.698, 19.928, 20.61], [-8.525, 22.576, 20.833], [-6.337, 18.862, 20.941], [-6.147, 21.459, 20.499], [-5.787, 24.153, 20.864], [-5.541, 26.779, 20.866], [-4.025, 17.714, 20.272], [-3.698, 20.344, 20.662], [-3.44, 22.975, 20.957], [-3.199, 25.595, 20.897], [-1.559, 16.573, 20.295], [-1.333, 19.219, 20.877], [-1.097, 21.92, 20.392], [-6.606, 16.253, 20.877], [-11.185, 21.138, 20.59], [0.809, 15.532, 20.841], [1.029, 18.101, 20.908], [1.327, 20.772, 20.542], [-4.23, 15.122, 21.008], [-8.199, 25.29, 20.72], [3.777, 19.634, 20.445], [-1.862, 13.992, 20.946], [-10.095, 19.269, 23.041], [-9.822, 21.863, 23.025], [-7.708, 18.135, 23.078], [-7.43, 20.757, 23.048], [-7.151, 23.374, 23.036], [-6.929, 26.036, 23.031], [-5.292, 16.99, 23.085], [-5.018, 19.624, 23.018], [-4.774, 22.235, 23.063], [-4.507, 24.89, 23.101], [-2.903, 15.9, 23.091], [-2.657, 18.469, 23.027], [-2.379, 21.107, 23.042], [-2.084, 23.728, 23.095], [-0.781, 12.106, 23.046], [-0.513, 14.756, 23.047], [-0.277, 17.369, 23.096], [0.004, 20.018, 23.053], [0.27, 22.594, 23.088], [2.142, 16.248, 23.046], [2.405, 18.895, 23.043], [2.677, 21.477, 23.082], [-8.759, 19.999, 25.357], [-8.493, 22.63, 25.357], [-6.367, 18.871, 25.357], [-6.101, 21.502, 25.357], [-5.835, 24.134, 25.357], [-5.569, 26.765, 25.357], [-3.974, 17.743, 25.357], [-3.709, 20.375, 25.357], [-3.443, 23.006, 25.357], [-3.177, 25.637, 25.357], [-1.582, 16.616, 25.357], [-1.316, 19.247, 25.357], [-1.05, 21.878, 25.357], [-6.632, 16.24, 25.357], [-11.151, 21.127, 25.357], [0.81, 15.488, 25.357], [1.076, 18.119, 25.357], [1.342, 20.751, 25.357], [-4.24, 15.112, 25.357], [-8.227, 25.262, 25.357], [3.734, 19.623, 25.357], [-1.848, 13.984, 25.357], [-10.088, 19.247, 27.592], [-9.822, 21.878, 27.592], [-7.696, 18.119, 27.592], [-7.43, 20.751, 27.592], [-7.164, 23.382, 27.592], [-6.898, 26.013, 27.592], [-5.304, 16.992, 27.592], [-5.038, 19.623, 27.592], [-4.772, 22.254, 27.592], [-4.506, 24.886, 27.592], [-2.911, 15.864, 27.592], [-2.645, 18.495, 27.592], [-2.38, 21.126, 27.592], [-2.114, 23.758, 27.592], [-0.785, 12.105, 27.592], [-0.519, 14.736, 27.592], [-0.253, 17.368, 27.592], [0.013, 19.999, 27.592], [0.278, 22.63, 27.592], [2.139, 16.24, 27.592], [2.405, 18.871, 27.592], [2.671, 21.502, 27.592]]}, "notes_on_the_results": {"known_limit": "The work to part is the strained film's, while the metal's surface energy is the unstrained one. The contact angle, the cap on the work of adhesion and any interface energy therefore mix the two, and may be biased where the strain changes the film's area by over 5%, as it does in this cell. The size of that bias wasn't calculated. The size of a negative barrier is unsure. Such a value says only that this method finds no barrier, with r²SCAN+rVV10's Fermi level above even HSE06's bulk conduction edge. Electrons can then enter the ceramic and bend its bands over 1 to 3 nm, so the value depends on the depth at which it's read, which here is the middle of a thin slab. On TiO₂ and titanates, and less so on NaTaO₃ and WO₃, a negative value may come more from the line-up than from bending, as it depends on which atoms place the edge. Which atoms place the edge correctly wasn't established.", "warnings": ["This interface has reacted: the film has pulled 1 O out of place, breaking each one's shortest bond to the ceramic. So these works are not those of an intact interface.", "The ceramic's highest atom, from which the height is taken, is one O that stands 0.90 Å higher than the top of the bare face. It needn't have risen alone."]}, "run_times": ["search of a film's placings with PET-MAD (248 atoms): 476 s on 16 vCPUs (AMD EPYC).", "r²SCAN+rVV10 relaxation of a slab (248 atoms): 1,699 s on 60 vCPUs (AMD EPYC).", "r²SCAN+rVV10 relaxation of a slab, 5 runs (88 to 160 atoms): 38 to 2,669 s each on 16 vCPUs (AMD EPYC, Intel Xeon).", "r²SCAN+rVV10 levels of a slab (248 atoms): 122 s on 60 vCPUs (AMD EPYC)."]}